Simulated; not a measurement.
{"formula": "MnB", "space_group": "Pnma", "property": "relaxed structure and ground state", "method": {"name": "PBE", "program": "VASP 6.6.1", "in_general": "The crystal is relaxed with density functional theory in VASP, a plane-wave PAW code, using PBE, a GGA functional, with spin. DFT starts from a learned potential's guess (PET-MAD or PET-OMat) where that lies near the starting structure, and from the starting structure too where the guess goes far. A few collinear magnetic orders are tried wherever a moment survives, and the relaxation keeps the starting symmetry unless such an order lowers it. All this is at 0 K, for perfectly ordered crystals, without zero-point energy, spin–orbit coupling, a Hubbard U or long-range dispersion forces. VASP gives the energies, forces and stresses, and our own optimiser moves the atoms and the cell, with the stress corrected for the finite cutoff."}, "values": {"volume_Å3_per_atom": 8.33, "density_g_per_cm3": 6.55, "formation_energy_eV_per_atom": -0.486, "band_gap_eV": 0.0, "magnetic_order": "ferromagnetic", "net_spin_moment_μB_per_formula_unit": 1.84, "largest_atomic_spin_moment_μB": 1.81}, "structure": {"cell": {"a": 5.441, "b": 2.981, "c": 4.111}, "sites": [["Mn", "4c", 0.1756, 0.25, 0.1229], ["B", "4c", 0.0336, 0.25, 0.615]], "relaxed_in": "PBE", "starting_structure": "a measured one from the Crystallography Open Database", "before_relaxation": {"space_group": "Pnma", "cell": {"a": 5.563, "b": 2.977, "c": 4.147}, "sites": [["Mn", "4c", 0.1759, 0.25, 0.1208], ["B", "4c", 0.0341, 0.25, 0.6128]]}}, "measured": ["Measured at 300 K: a = 5.563 Å, b = 2.977 Å and c = 4.147 Å (Bocarsly et al., Chemistry of Materials, 2019; COD 4003013). The relaxed volume is 2.9% smaller. In the measured cell, the relaxed fractional coordinates put every atom within 0.01 Å of its measured place."], "notes_on_the_results": {"notes": ["Relaxed MnB: space group Pnma, 8 atoms in the primitive cell, 8.33 Å³ per atom, 6.55 g/cm³", "Neighbours: Mn has 7 B at 2.16 to 2.23 Å and 10 Mn at 2.63 to 2.98 Å. B has 2 B at 1.80 Å (112° apart) and 7 Mn at 2.16 to 2.23 Å.", "Formation energy: −0.486 eV per atom, from α-Mn (space group I-43m, taken as ferrimagnetic, unlike the real metal) and α-rhombohedral B (space group R-3m).", "Magnetism: ferromagnetic, with a net moment of 1.84 μB per formula unit (μ₀M = 1.289 T). The moments within atomic spheres, whose radii are about 0.4 of each atom's shortest bond and so grow with it, are Mn 1.81, B −0.06 μB.", "This is the lowest state found from 19 collinear starts. On the structure relaxed from parallel spins, rougher runs with fewer k-points give the states these energies in meV per Mn, by the share of Mn–Mn pairs that are opposed: parallel, 0; none at 2.63 Å, half at 2.66 Å and half at 2.91 Å, +67; 1/4 at 2.63 Å, half at 2.66 Å and 1/4 at 2.91 Å, +80; half at 2.63 Å, half at 2.66 Å and none at 2.91 Å, +99; all at 2.63 Å, none at 2.66 Å and all at 2.91 Å (1.3 μB on Mn), +155. With each relaxed and with the full k-points, the best other state lies 61 meV per Mn higher. The list leaves out further states, from +131 up.", "Band gap (PBE): none, so it is a metal. The density of states at the Fermi level, averaged over about 0.1 eV, is 0.50 per eV per atom. Its spin polarisation is 32%, in favour of the majority spin."]}, "run_times": {"this_calculation": ["VASP, PBE single point, 16 runs (8 atoms): from 15 s (72 k-points, spin-polarised, light settings) to 72 s (660 k-points, spin-polarised) on 16 vCPUs, summing to 12 min.", "VASP, PBE single point, 12 runs (spin-polarised): from 74 s (16 atoms, 192 k-points, light settings) to 8.2 min (32 atoms, 96 k-points, light settings) on 32 vCPUs, summing to 35 min.", "The learned potential PET-OMat, finite-difference Hessian to precondition DFT's relaxation, 4 runs: from 8 s (8 atoms) to 13 s (16 atoms) on 4 vCPUs, summing to 40 s.", "VASP, PBE relaxation (8 atoms, 280 k-points, spin-polarised, 3 steps): 72 s on 16 vCPUs (Intel Xeon).", "VASP, PBE relaxation, 3 runs (16 atoms, spin-polarised): from 5.1 min (150 k-points, 3 steps) to 7.2 min (336 k-points, 2 steps) on 32 vCPUs (AMD EPYC), summing to 18 min.", "VASP, PBE single point with band energies (8 atoms, 660 k-points, bands at 290 k-points, spin-polarised): 2.3 min on 16 vCPUs (AMD EPYC).", "Together these used 32 vCPU-hours."]}}